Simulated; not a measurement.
{"formula": "Pb2(SeO4)F2", "space_group": "C2/c", "property": "Seebeck coefficient against doping and temperature", "of": {"carriers": "electrons"}, "method": {"name": "Boltzmann equation at a constant relaxation time, on HSE06's bands with spin–orbit coupling, as our own script fitted them to its levels and r²SCAN's", "program": "The DFT code and BoltzTraP2 26.3.1", "known_error": "In our only tests with gaps over 1 eV in r²SCAN, on three oxides and TiCoSb, whose gaps reach 2.2 eV, it fell short of all 14 measured coefficients, typically by a third. Our checks add no k-points between the lines that a note describes, so a value can occasionally be off by several times what they show, above all where many bands cross near an edge, as in a supercell."}, "notes": ["Each mass is that of one parabolic band with as many electrons and the same conductivity or Seebeck coefficient.", "The values without an axis are for grains of all orientations side by side. In so low a symmetry the axes are the conductivity's principal ones, which are found anew at each doping and temperature.", "While one sign of carrier conducts, the coefficient depends on how the relaxation time changes with energy, and not on its length. The second set of values has scattering in proportion to the density of states, which in doped crystals missed measurements by more, nearly always falling short, and sometimes had the wrong sign.", "The highest power factor is sought among the dopings of 10¹⁷ to 10²¹ per cm³ that give the coefficient the carriers' own sign, and leave the Fermi level within 0.5 eV of the gap.", "Doping only moves the Fermi level in the static crystal's bands, which is crude at 10²¹ per cm³. Phonon drag and polarons are left out, and whether the crystal can be so doped or so heated isn't calculated.", "The remaining notes are on the crystal's structure and ground state.", "The gap in r²SCAN is typically 20 to 30% too narrow, by our tests.", "With spin–orbit coupling a gap in r²SCAN is usually too narrow, so it needn't be nearer the real one than the gap without."], "structure": {"cell": {"a": 14.172, "b": 4.613, "c": 8.825, "beta": 108.74}, "sites": [["Pb", "8f", 0.1606, 0.0108, 0.0781], ["Se", "4e", 0, 0.4592, 0.25], ["O", "8f", 0.0072, 0.2448, 0.4043], ["O", "8f", 0.1016, 0.3431, 0.7922], ["F", "8f", 0.2472, 0.4508, 0.6198]], "relaxed_in": "r²SCAN", "starting_structure": "a calculated one from the Open Quantum Materials Database"}, "values": {"net_doping_per_cm3": [1e+18, 1e+19, 1e+20, 1e+21], "seebeck_coefficient_microvolt_per_K": {"300 K": [-629, -432, -244, -93], "600 K": [-724, -526, -329, -142], "900 K": [-763, -565, -367, -172]}, "seebeck_coefficient_with_scattering_by_density_of_states_microvolt_per_K": {"300 K": [-554, -356, -167, -52], "600 K": [-660, -462, -268, -108], "900 K": [-720, -521, -325, -145]}, "seebeck_coefficient_by_axis_microvolt_per_K": {"best conducting": {"300 K": [-630, -432, -244, -92], "600 K": [-723, -525, -328, -141], "900 K": [-760, -562, -364, -168]}, "second": {"300 K": [-605, -408, -220, -81], "600 K": [-703, -505, -309, -129], "900 K": [-746, -548, -350, -158]}, "third": {"300 K": [-709, -510, -312, -112], "600 K": [-764, -566, -366, -165], "900 K": [-795, -597, -398, -199]}}, "conductivity_over_relaxation_time_1e18_per_ohm_m_s": {"300 K": [0.021, 0.21, 2.1, 18], "600 K": [0.018, 0.18, 1.8, 16], "900 K": [0.015, 0.15, 1.5, 14]}, "conductivity_over_relaxation_time_by_axis_1e18_per_ohm_m_s": {"best conducting": {"300 K": [0.033, 0.33, 3.3, 29], "600 K": [0.028, 0.28, 2.8, 25], "900 K": [0.024, 0.24, 2.4, 21]}, "second": {"300 K": [0.023, 0.23, 2.2, 15], "600 K": [0.016, 0.16, 1.6, 13], "900 K": [0.013, 0.13, 1.3, 11]}, "third": {"300 K": [0.0068, 0.068, 0.77, 11], "600 K": [0.0092, 0.092, 0.93, 9.8], "900 K": [0.0092, 0.092, 0.92, 9.2]}}, "fermi_level_above_the_conduction_band_bottom_eV": {"300 K": [-0.12, -0.06, 0.0, 0.11], "600 K": [-0.31, -0.19, -0.07, 0.08], "900 K": [-0.52, -0.34, -0.16, 0.05]}, "conductivity_mass_in_electron_masses": {"300 K": [1.3, 1.3, 1.4, 1.5], "600 K": [1.6, 1.6, 1.6, 1.8], "900 K": [1.8, 1.8, 1.9, 2.0]}, "seebeck_mass_in_electron_masses": {"300 K": [2.9, 2.9, 3.0, 3.3], "600 K": [3.0, 3.0, 3.0, 2.8], "900 K": [2.7, 2.7, 2.7, 2.5]}, "highest_power_factor_over_relaxation_time_1e10_W_per_m_K2_s": {"300 K": 18, "600 K": 33, "900 K": 41}, "doping_at_that_power_factor_per_cm3": {"300 K": 5e+20, "600 K": 7e+20, "900 K": 9e+20}, "seebeck_coefficient_at_that_power_factor_microvolt_per_K": {"300 K": -132, "600 K": -172, "900 K": -185}, "gap_of_these_bands_eV": 4.41}, "ground_state": {"method": "r²SCAN", "program": "dft", "energy_above_hull_meV_per_atom": 0, "magnetic_order": "none"}, "notes_on_the_results": {"notes": ["The bands are r²SCAN's, corrected by a fit to HSE06's own levels at 37 k-points. Near the edges the fit misses a point that is left out of it by about 2 meV, on average.", "The bands have a gap of 4.41 eV, against a gap of 3.50 eV in r²SCAN with spin–orbit coupling.", "Within 0.3 eV of their bottom, the conduction bands have minima at the zone-boundary point k = (1, 0, 0) (one valley) and at a point near k = (0.01, 0.42, −0.5) (2 valleys, 0.24 eV higher). Here k is in the reciprocal axes of the conventional cell. Valleys with a barrier of under 15 meV between them count as one. Where two bands cross, the interpolation can make the crossing look like a valley.", "The sums count the calculated bands' states within 1.2 eV of the band edges, with BoltzTraP2's limit on the Fermi function's argument (fd._FD_XMAX) set to 60. For the second set, our script finds the mean squared velocity at each energy in bins of 0.005 meV, on up to eight randomly shifted k-meshes.", "BoltzTraP2 interpolated the bands from 3,690 k-points that symmetry leaves distinct, and misses further points near the edges by about 1 meV. The crystal's lattice planes lie up to 8.4 Å apart, so each k-point near a band edge was put on a line of 16 across the zone, at right angles to those planes. As a check, the sums were repeated with lines of half as many, and with a Fourier series that is smoother from one line to the next, each time with other random shifts. That changes the given tables of Seebeck coefficients and conductivities by 1% or less, with a coefficient's size taken as at least 86 μV/K and at most 500."]}, "run_times": {"this_property": ["r²SCAN+SOC single point with band energies, 8 runs (18 atoms, 36 k-points): from 20 s (bands at 7 k-points) to 84 s (bands at 92 k-points) on 16 vCPUs (Intel Xeon), summing to 6.2 min.", "Gaussian-process model of a hybrid's correction to the bands, 3 runs: 1 s each on 4 vCPUs (AMD EPYC), summing to 3 s.", "HSE06+SOC single point with band energies, 3 runs (18 atoms, 16 k-points, light settings): from 3.2 min (bands at 9 k-points) to 5.0 min (bands at 12 k-points) on 16 vCPUs (Intel Xeon), summing to 12 min.", "r²SCAN+SOC single point with band energies, 36 runs (18 atoms, 36 k-points): from 30 s to 2.8 min (both of those: bands at 93 k-points) on 16 vCPUs (Intel Xeon), summing to 49 min.", "BoltzTraP2, band interpolation and Boltzmann transport, 3 runs (18 atoms, 8 bands): from 27 s (1,858 irreducible k-points) to 86 s (3,690 irreducible k-points) on 4 vCPUs (Intel Xeon), summing to 2.9 min.", "BoltzTraP2, band interpolation and search for valleys (18 atoms, 8 bands, 354 irreducible k-points): 2 s on 4 vCPUs (Intel Xeon).", "Together these used 18 vCPU-hours."]}}